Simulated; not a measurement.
{"formula": "Sr3InGaSi2", "space_group": "Imm2", "property": "band gap", "method": {"name": "HSE06, without phonons or spin–orbit coupling", "program": "dft", "known_error": "In our tests HSE06 closed several narrow gaps, of up to 0.3 eV, and an optical one of 0.75 eV. A zero can also be false where the real crystal has a lower symmetry."}, "values": {"band_gap_eV": 0.0, "band_gap_with_spin_orbit_eV": null}, "structure": {"cell": {"a": 4.25, "b": 4.832, "c": 19.46}, "sites": [["Sr", "2a", 0, 0, 0], ["Sr", "2a", 0, 0, 0.3702], ["Sr", "2b", 0, 0.5, 0.6788], ["In", "2b", 0, 0.5, 0.2488], ["Ga", "2b", 0, 0.5, 0.1136], ["Si", "2a", 0, 0, 0.5446], ["Si", "2a", 0, 0, 0.8291]], "relaxed_in": "r²SCAN", "starting_structure": "a calculated one from the Open Quantum Materials Database"}, "ground_state": {"method": "r²SCAN", "program": "dft", "energy_above_hull_meV_per_atom": 42, "band_gap_eV": 0.0, "magnetic_order": "none"}, "notes_on_the_results": {"notes": ["HSE06 with spin–orbit coupling wasn't run, since so plain a metal would have no gap with it either."]}, "run_times": {"this_property": ["HSE06 single point with band energies (7 atoms, 144 k-points, bands at 6 k-points): 35 s on 16 vCPUs (AMD EPYC)."]}}